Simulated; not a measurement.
{"formula": "Na3FeSiO4(BO3)", "space_group": "P2_1/m", "property": "refractive index and optical absorption", "method": {"name": "r²SCAN+U by independent particles, moved to HSE06's gap, without excitons, local fields, phonons or spin–orbit coupling", "program": "dft", "known_error": "We have no test on magnets, and in our tests on 54 other crystals with direct gaps over 1.2 eV, it missed the refractive index measured below the gap by 3% on average."}, "notes": ["HSE06 can hold up moments and open a false gap in a compound that is really a metal, as many with one d electron or a mixed valence are.", "The onsets share the error of HSE06's gap. In our tests on 44 magnetic insulators of 3d metals, HSE06 missed the measured gap, mostly an edge of absorption, by 0.7 eV on average, and was usually too wide.", "The remaining notes are on the crystal's structure and ground state.", "In our tests on oxides, the gap in r²SCAN with a U missed measured ones by 0.5 eV on average, and was about as often too wide as too narrow.", "r²SCAN+U can choose the wrong magnetic order, or give one to a crystal that really has none."], "caution": "Some of these results are doubtful; see the notes after them.", "structure": {"cell": {"a": 5.134, "b": 6.702, "c": 8.778, "beta": 92.13}, "sites": [["Na", "2e", 0.2243, 0.25, 0.0885], ["Na", "4f", 0.2603, 0.5121, 0.7318], ["Fe", "2e", 0.7884, 0.25, 0.6602], ["Si", "2e", 0.2774, 0.25, 0.4215], ["B", "2e", 0.7246, 0.25, 0.9327], ["O", "2e", 0.1177, 0.25, 0.5782], ["O", "2e", 0.5293, 0.25, 0.8185], ["O", "2e", 0.5904, 0.25, 0.4744], ["O", "2e", 0.6865, 0.25, 0.0813], ["O", "2e", 0.9651, 0.25, 0.8667], ["O", "4f", 0.2149, 0.0564, 0.3162]], "relaxed_in": "r²SCAN+U (U = 2.5 eV on Fe)", "starting_structure": "a calculated one from the Materials Project"}, "values": {"refractive_index_at_long_wavelengths": 1.98, "electronic_permittivity": 3.98, "refractive_index_at_589_nm": 2.36, "refractive_index_at_589_nm_by_polarisation": {"along b": 1.66, "along a": 2.09, "along c": 3.35}, "birefringence_at_long_wavelengths": 0.507, "birefringence_at_589_nm": 1.693, "abbe_number": null, "onset_of_direct_absorption_at_1_per_μm_eV": 1.54, "onset_above_band_gap_eV": 0.06, "onset_of_direct_absorption_at_10_per_μm_eV": 2.2, "direct_absorption_at_589_nm_per_μm": 3.4, "efficiency_of_an_ideal_solar_cell_0.5_μm_thick_by_direct_absorption_percent": 29.5}, "ground_state": {"method": "r²SCAN+U", "program": "dft", "energy_above_hull_meV_per_atom": 41, "magnetic_order": "antiferromagnetic"}, "notes_on_the_results": {"notes": ["Every transition is moved up by 0.97 eV, which makes the least direct gap 1.54 eV, as in HSE06. The band gap in HSE06 is 1.49 eV, and without phonons nothing is absorbed between the two.", "The transition across r²SCAN+U's least direct gap is forbidden or nearly so: its Kane energy 2|p|²/m is under 0.01 eV. No transition at that point up to 3.0 eV higher has a mean Kane energy of 1 eV.", "The polarisations' onsets lie close together: their spread, from where one reaches 1 per μm to where all do, is 0.05 eV.", "Up to 9 eV, the mean ε₂, smoothed by 0.1 eV, has peaks of 1.1 at 1.7 eV, 3.6 at 2.3 eV, 3.2 at 4.5 eV and 1.7 at 5.5 eV.", "Light of 589 nm lies above the direct gap, so the index there is the real part of a complex one, which we haven't tested and which can change fast with the wavelength. The mean index doesn't rise from 656 nm to 486, where it is 2.13 and 1.97, so it has no Abbe number.", "The mean indices, the absorption, its onsets and the efficiency are from n and k averaged over the three principal polarisations, whose permittivities are the eigenvalues of the complex tensor. The electronic permittivity is the mean of those eigenvalues in the static limit, and so needn't be the mean index squared. At 589 nm the three polarisations have indices of 1.66, 2.09 and 3.35, and coefficients 4πk/λ of 1.1, 2.6 and 6.6 per μm. Where the polarisations differ much, a real film or powder can be far from their mean, depending on its grains' size and orientation.", "Sunlight (AM1.5G) offers 29.5 mA/cm² above the band gap of 1.49 eV, of which a film 500 nm thick on a mirror, with no reflection at its front, absorbs 27.0 by direct transitions. With only the radiative loss of a perfect absorber with that gap, a film's efficiency would be 29.5%. That is as uncertain as the absorption near the edge.", "The shift exceeds the gap that it corrects, so the strength of the absorption near the edge is uncertain. Where that absorption is strong, the index is uncertain too, even at long wavelengths. In a magnet one shift for all transitions is crude, and those within an ion's own shell, which colour many such crystals, are missing."]}, "run_times": {"this_property": ["HSE06 single point with band energies (52 atoms, 12 k-points, bands at 9 k-points, spin-polarised): 2.5 min on 32 vCPUs (Intel Xeon).", "r²SCAN+U single point with independent-particle optics (52 atoms, 72 k-points, 342 bands, k·p interpolation between the k-points, spin-polarised): 6.8 min on 16 vCPUs (Intel Xeon).", "r²SCAN+U single point with independent-particle optics (52 atoms, 72 k-points, 1 k-point for the optics, 84 empty bands, spin-polarised): 3.4 min on 16 vCPUs (Intel Xeon).", "Together these used 4.0 vCPU-hours."]}}